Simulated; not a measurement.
{"formula": "SrAgP", "space_group": "P6_3/mmc", "property": "point defect", "of": {"defect": "Sr on Ag's site"}, "method": {"name": "DD-RSH-CAM supercell at one k-point, with the atoms held where r²SCAN left them after a search in PBEsol, and corrected for its size", "program": "VASP 6.6.1, with our DFT code for the band gap and the permittivities, and pydefect 0.10.1 for the correction", "known_error": "This sort of defect wasn't checked systematically, but donors' levels deeper than 0.1 eV were 0.4 eV from measured ones on average, and anion vacancies' 0.2 eV."}, "notes": ["Charges from +1 to −1 were calculated, in a supercell of 48 atoms whose images lie 11.3 Å apart. There, at one mean-value k-point, away from Γ, VASP relaxed eleven defect structures with PBEsol, and then, with r²SCAN, the best at each charge that the defect held. A relaxation stops, often at its first step in the second functional, once it is predicted to gain under 4 meV more in the first or 8 meV in the second, and that gain is counted. One that runs out of steps may have up to 50 meV left. The size correction (after Kumagai and Oba) uses a static permittivity of 20 to 24 by axis.", "Only the nearest neighbours are listed, so longer bonds may be left out.", "A shallow level's depth isn't the hybrid's own, since the model takes its mass and permittivity from the study in r²SCAN."], "caution": "Some of these results are doubtful; see the notes after them.", "values": {"host_band_gap_eV": 0.85, "stable_charges": [1, 0], "transition_levels": [{"charges": "+1/0", "above_valence_band_eV": 0.85, "below_conduction_band_eV": 0.0, "kind": "shallow donor"}]}, "structure": {"cell": {"a": 4.407, "c": 8.321}, "sites": [["Sr", "2a", 0, 0, 0], ["Ag", "2c", "1/3", "2/3", 0.25], ["P", "2d", "1/3", "2/3", 0.75]], "relaxed_in": "r²SCAN", "starting_structure": "a measured one from the Crystallography Open Database"}, "ground_state": {"method": "r²SCAN", "program": "our DFT code", "energy_above_hull_meV_per_atom": 0, "magnetic_order": "none"}, "notes_on_the_results": {"notes": ["VASP then ran DD-RSH-CAM on three of the defect's structures and on the perfect cell, with the atoms held. Those are the states that were stable in r²SCAN or might become so, and the hybrid hasn't tested any other charge. The valence-band top is the perfect cell's highest level, moved by r²SCAN's step from its k-point to the true top, and the gap of 0.8 eV is DD-RSH-CAM's by our DFT code. DD-RSH-CAM's share of exact exchange falls from 100% at short range to 9% at long range, which is the inverse of the crystal's electronic permittivity, and is half way between at 0.4 Å.", "As the Fermi level rises through the gap, the defect's charge goes from +1 to 0. (+1/0) is shallow: no deeper state of its electron was found, and a hydrogen-like model with a calculated band mass of 0.11 free-electron masses binds it by under 0.01 eV. No negative state was found to be stable in the gap (though the crossing (+1/−1) lies only 0.09 eV inside the conduction band).", "Counting from the valence-band top, the study from r²SCAN's energies, in HSE06's gap of 0.9 eV, has (+1/0) shallow, under 0.01 eV from the conduction-band bottom by a hydrogen-like model.", "At a charge of +1, it has 4 P at 2.80 to 3.07 Å and 3 Sr at 3.20 Å, where Ag had 3 P at 2.54 Å and 3 Sr at 3.29 Å, and lies 0.8 Å off the site.", "At a charge of −1 the extra electrons spread widely from each of the search's usual starting structures that settled in PBEsol, whose conduction band lies too low. So four distorted starting structures were relaxed again at a k-point where that band lies 0.13 eV higher. None gave a settled structure with those electrons localised in the gap. A DX centre isn't ruled out.", "The remaining notes are on the crystal's structure and ground state.", "At its size, the gap in r²SCAN is typically 20 to 40% too narrow, by our tests, and can be under half the real one."]}, "run_times": {"this_property": ["Our DFT code, r²SCAN DFPT permittivity and Born charges with their ground state (6 atoms, 405 k-points, further k-points of its own for the field's response): 79 s on 4 vCPUs (Intel Xeon Platinum 8488C).", "Our DFT code, RPA@r²SCAN dielectric matrix at one q-point with its ground state (6 atoms, 4 k-points, 1,256 empty bands, 150 eV screening cutoff): 8 s on 16 vCPUs (AMD EPYC).", "Our DFT code, DD-RSH-CAM single point (6 atoms, 144 k-points): 25 s on 16 vCPUs (AMD EPYC).", "Our DFT code, DD-RSH-CAM's screened stand-in single point with band energies (6 atoms, 144 k-points, bands at 1 k-point): 34 s on 16 vCPUs (AMD EPYC).", "Our DFT code, r²SCAN single point (6 atoms, 75 k-points): 5 s on 4 vCPUs (AMD EPYC).", "Our DFT code, HSE06 single point with band energies (6 atoms, 144 k-points, bands at 1 k-point): 20 s on 16 vCPUs (AMD EPYC).", "Our DFT code, r²SCAN single point with band energies (6 atoms, 196 k-points, bands at 4 k-points): 8 s on 4 vCPUs (AMD EPYC).", "Our DFT code, r²SCAN DFPT Γ-point phonons, permittivity and Born charges with their ground state (6 atoms, 405 k-points, further k-points of its own for the field's response): 49 s on 16 vCPUs (AMD EPYC).", "pydefect, finite-size charge corrections, 12 runs: 2 to 3 s each on 4 vCPUs, summing to 31 s.", "Its runs, timed or not, include those on the perfect crystal, and the semilocal search for the defect's structures."]}}